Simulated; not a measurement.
{"formula": "VMnRh2", "space_group": "P4/mmm", "property": "magnetic moments under pressure", "method": {"name": "r²SCAN, from cells of slightly less and more volume with the shape and atoms relaxed, at 0 K", "program": "dft", "known_error": "In our tests of r²SCAN on three strongly magnetic metals, the net moment's fall with pressure was within 12% of the measured one in two of them, but three times too small in YFe₂, and in 29 crystals whose d ln m/d ln V was 1 or more, another meta-GGA found no magnetic order in half, and typically differed by a factor of two in the rest."}, "notes": ["r²SCAN can give V, Cr or Mn moments that are too large, or that the real metal lacks, and may then make it far too soft. In one test, on ten metals in which a third or more of the atoms were of those elements and had at least 1 μB, three bulk moduli were 24 to 43% below the measured ones, and the rest within 18%.", "The remaining notes are on the crystal's structure and ground state.", "r²SCAN can give a metal moments that are too large, or that the real one lacks, and can choose the wrong order."], "structure": {"cell": {"a": 3.91, "c": 3.568}, "sites": [["V", "1a", 0, 0, 0], ["Mn", "1c", 0.5, 0.5, 0], ["Rh", "2e", 0, 0.5, 0.5]], "relaxed_in": "r²SCAN", "starting_structure": "a calculated one from the Open Quantum Materials Database"}, "values": {"log_moment_slope_with_log_volume": 1.78, "hydrostatic_bulk_modulus_GPa": 173}, "ground_state": {"method": "r²SCAN", "program": "dft", "energy_above_hull_meV_per_atom": 60, "magnetic_order": "ferrimagnetic"}, "notes_on_the_results": {"notes": ["With 2% less and more volume (steps of 0.02 in ln V), and the shape and atoms relaxed, in the same magnetic order, the pressure changes by +3.65 and −3.26 GPa, which is a bulk modulus of 173 GPa. Each 1% of volume changes a by 0.46% and c by 0.08%.", "The integral of the spin density's size, which is 1.43 μB per atom, changes by −3.52% when squeezed and by +3.61% when stretched, so d ln m/d ln V is 1.78. The net moment changes by −0.124 and +0.125 μB per formula unit."]}, "run_times": {"this_property": ["r²SCAN relaxation in a fixed cell, 7 runs (4 atoms, 3,744 k-points, spin-polarised, 1 step): 10 to 15 s each on 16 vCPUs (AMD EPYC), summing to 87 s."]}}